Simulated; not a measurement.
{"formula": "MnFe14Ir", "space_group": "Cmmm", "property": "Mössbauer parameters", "of": {"nucleus": "193Ir"}, "method": {"name": "r²SCAN", "program": "dft", "known_error": "These runs use the DFT code's usual PAW data, as the ground state did."}, "notes": ["The hyperfine field rests on the calculated magnetic order, leaves out its orbital and dipolar parts, which can be as large, and isn't given as a value. It has hardly been tested at this nucleus, and may be several times off.", "Spin–orbit coupling is left out, which can move the gradients at and beside Ir. In our tests it moved some heavy elements' by next to nothing, and Bi's in Bi₂Se₃ by over half.", "The gradients are those of the magnetic state, whose order, uneven filling of the orbitals or slight distortion can give a site a gradient or an asymmetry that the structure's symmetry forbids.", "Where the asymmetry is near 1, the signs and Vzz's axis say little.", "The remaining notes are on the crystal's structure and ground state.", "r²SCAN puts the magnetic metals Cr, Fe and Co too low in energy beside many of their compounds, so one that has been made can seem unstable, most of all where that element is among its competing phases.", "The magnetic orders were compared without spin–orbit coupling, which is strong on Ir, and can change which is lowest.", "r²SCAN can give a metal moments that are too large, or that the real one lacks, and can choose the wrong order."], "structure": {"cell": {"a": 5.808, "b": 8.228, "c": 8.164}, "sites": [["Mn", "2a", 0, 0, 0], ["Fe", "2c", 0.5, 0, 0.5], ["Fe", "2d", 0, 0, 0.5], ["Fe", "4e", 0.25, 0.25, 0], ["Fe", "4f", 0.25, 0.25, 0.5], ["Fe", "8n", 0, 0.2463, 0.2501], ["Fe", "8o", 0.2507, 0, 0.2586], ["Ir", "2b", 0.5, 0, 0]], "relaxed_in": "r²SCAN", "starting_structure": "a calculated one from the Alexandria database"}, "values": {"sites": {"Ir": {"isomer_shift_mm_per_s": 0.99, "quadrupole_splitting_mm_per_s": -0.46, "Vzz_1e21_V_per_m2": -2.67, "asymmetry": 0.9, "Vzz_axis": "along a", "contact_hyperfine_field_T": null}}}, "ground_state": {"method": "r²SCAN", "program": "dft", "energy_above_hull_meV_per_atom": 40, "magnetic_order": "ferromagnetic"}, "notes_on_the_results": {"notes": ["The parameters are for atoms at rest. Velocities are for the γ ray of 73 keV. The splitting has the sign of eQVzz, for the ground level's tabulated quadrupole moment Q of +751 mb (Stone, IAEA, INDC(NDS)-0833, 2021).", "At Ir, a coarser mesh of k-points changes the quadrupole splitting by 0.03 mm/s.", "At Ir the calculation gives a contact hyperfine field of −172.0 T, counted as positive along the crystal's net spin moment.", "By Löwdin's projections in the DFT code, Ir's d orbitals hold 8.14 electrons, and dxy + dx²−y² − (dxz + dyz)/2 − dz² is 0.00, with z along the axis of Vzz. These counts move charge from anions to cations, so they compare only between sites with like neighbours, and to about 0.03 electron. A positive imbalance makes Vzz more positive, but uneven p orbitals, which aren't counted, often outweigh it.", "The isomer shift is against Ir metal, from the density at the nucleus by a straight line that is fitted to the measured shifts of 7 sites. So few sites make the known error itself unsure, and five of them are complex ions, which we calculated in salts of our own choice."]}, "run_times": {"this_property": ["r²SCAN single point with electric field gradients (16 atoms, 968 k-points, spin-polarised): 1.8 min on 16 vCPUs (Intel Xeon).", "r²SCAN single point with electric field gradients on a coarser k-mesh as a check (16 atoms, 500 k-points, spin-polarised): 42 s on 16 vCPUs (Intel Xeon).", "r²SCAN single point (16 atoms, 1,024 k-points, spin-polarised): 4.3 min on 16 vCPUs (Intel Xeon).", "Together these used 1.8 vCPU-hours."]}}